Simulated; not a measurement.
{"formula": "YSbSe3", "space_group": "P2_1/m", "property": "point defect", "of": {"defect": "Se on Sb's site"}, "method": {"name": "r²SCAN+rVV10 supercell at one k-point, searched from several starting structures in PBEsol, corrected for its size, and set against HSE06's band edges", "program": "VASP 6.6.1, with our DFT code for the band edges and the permittivity, and pydefect 0.10.1 for the correction", "known_error": "This sort of defect wasn't checked systematically, but donors' levels deeper than 0.1 eV were 0.4 eV from measured ones on average, and anion vacancies' 0.6 eV, and localised holes were up to 0.8 eV too deep; formation energies were 0.5 eV off for Schottky and Frenkel pairs, nearly all in halides, and a like calculation of neutral oxygen vacancies was 0.8 eV off."}, "notes": ["Charges from +1 to −3 were calculated, in a supercell of 50 atoms whose images lie 10.9 Å apart. There, at one mean-value k-point, away from Γ, VASP relaxed 22 defect structures with PBEsol, and then, with r²SCAN+rVV10, the best at each charge that the defect held. A relaxation stops, often at its first step in the second functional, once it is predicted to gain under 4 meV more in the first or 8 meV in the second, and that gain is counted. One that runs out of steps may have up to 50 meV left. The size correction (after Kumagai and Oba) uses a static permittivity of 8 to 28 by axis.", "The remaining notes are on the crystal's structure and ground state.", "Without spin–orbit coupling, a narrow gap in r²SCAN+rVV10 of a compound of Sb, Te, Hg or Tl can be too wide as well as too narrow."], "caution": "Some of these results are doubtful; see the notes after them.", "values": {"host_band_gap_eV": 1.33, "stable_charges": [1, 0, -1, -3], "transition_levels": [{"charges": "+1/0", "above_valence_band_eV": null, "below_conduction_band_eV": null}, {"charges": "0/-1", "above_valence_band_eV": 0.43, "below_conduction_band_eV": 0.9, "kind": "hole localised at the defect"}, {"charges": "-1/-3", "above_valence_band_eV": 0.54, "below_conduction_band_eV": 0.8}], "formation_energy_with_fermi_level_at_valence_band_top_eV": {"+1": 1.37, "0": 1.59, "-1": 2.02, "-2": 2.82, "-3": 3.1}, "formation_energy_with_fermi_level_in_mid_gap_eV": 1.09, "growth_for_these_energies": {"favours_the_defect": "most", "chemical_potentials_from_elements_at_0_K_eV": {"Se": -0.23, "Sb": -0.37}, "in_equilibrium_with": ["the phases into which the crystal would decompose, in its place", "solid Sb₂Se₃ from the Materials Project", "solid Y₂Se₃ from the Materials Project", "solid Y₈Se₁₅ (structure by analogy)"]}, "opposite_growth": {"chemical_potentials_from_elements_at_0_K_eV": {"Se": -0.48, "Sb": 0.0}, "in_equilibrium_with": ["the phases into which the crystal would decompose, in its place", "elemental Sb", "solid Sb₂Se₃ from the Materials Project"], "adds_to_formation_energy_eV": 0.62}, "unpaired_electrons": {"+1": 0, "0": 1, "-1": 0, "-3": 0}, "capture_of_a_carrier": {"charge_before": -2, "captures": "hole", "zero_phonon_line_eV": 0.8, "relaxation_energy_eV": 0.52, "mean_phonon_energy_meV": 5, "huang_rhys_factor": 112.5, "classical_barrier_to_nonradiative_capture_eV": 0.04, "emission_peak_if_radiative_eV": null, "emission_width_at_300_K_eV": null}}, "structure": {"cell": {"a": 7.237, "b": 4.044, "c": 9.69, "beta": 90.37}, "sites": [["Y", "2e", 0.0745, 0.25, 0.1839], ["Sb", "2e", 0.4128, 0.25, 0.7979], ["Se", "2e", 0.1, 0.25, 0.6569], ["Se", "2e", 0.4211, 0.25, 0.3424], ["Se", "2e", 0.7718, 0.25, 0.9921]], "relaxed_in": "r²SCAN+rVV10", "starting_structure": "a calculated one from the Alexandria database"}, "ground_state": {"method": "r²SCAN+rVV10", "program": "our DFT code", "energy_above_hull_meV_per_atom": 30, "magnetic_order": "none"}, "notes_on_the_results": {"notes": ["Aligned by the mean electrostatic potential, HSE06's valence-band top lies 0.14 eV below r²SCAN+rVV10's, and its conduction-band bottom 0.16 eV above r²SCAN+rVV10's, whose gap is 1.03 eV with the supercell's settings. These values leave out spin–orbit coupling, which narrows the ground state's gap by 0.05 eV. Unless it is said below, a deep level stays put while those edges move, so its depth changes by that edge's shift.", "The level (+1/0) isn't settled, since if the localised hole comes out too deep, it comes out too near the valence band. The crossing (+1/−1) doesn't depend on that, and lies 0.33 eV above the valence-band top. At the level (0/−1) the hole is localised on and around one Se (one with 3 Se neighbours). Its energy is taken from the orbital that it empties, in the distorted cell with that orbital filled, since r²SCAN would spread it out, and moves with the valence-band top from r²SCAN to HSE06. In our tests holes that spread this far over their neighbours came out 0.2 to 0.3 eV too deep in a cell of the usual size. The level (−1/−3) takes more than one electron at once (negative U), and there the charge −2 lies 0.26 eV higher.", "At a charge of +1, it has 6 Se at 2.40 to 3.30 Å, where Sb had 6 Se at 2.64 to 3.20 Å. At a charge of −1, it has 3 Se at 2.47 to 2.66 Å, where Sb had 6 Se at 2.64 to 3.20 Å (of which 3 Se are now 3.80 to 3.87 Å away), and lies 1.0 Å off the site. At a charge of −3, it has 1 Se at 2.35 Å and 2 Y at 2.85 Å, where Sb had 6 Se at 2.64 to 3.20 Å (of which 5 Se are now 3.51 to 4.74 Å away), and lies 1.6 Å off the site, and one Se atom has moved 1.3 Å away from the defect's site. At a charge of 0 the defect has the localised hole. 36% of its orbital is on one Se, with 31% in all on three more Se nearby. The first Se's 3 bonds to Se, of 2.47 to 2.66 Å, change by between −0.15 and +0.06 Å. The Se moves 0.34 Å relative to those neighbours.", "These energies put the crystal 30 meV per atom above its competing phases of other formulas, so it is taken as level with them, which narrows the chemical potentials' range or fixes them.", "At a charge of −2 the defect can capture a hole from the valence-band top, which frees 0.80 eV. The atoms then move, by 17.1 amu^½ Å in mass-weighted distance, and give 0.52 eV to phonons, so the emission peaks at 0.27 eV. Of that relaxation, 0.11 eV is the correction for the cell's size, mostly for the ions' polarisation beyond it. The motion and its forces are only those within the cell. By the forces that set off that motion, the phonons' mean energy is 5 meV, and so the Huang–Rhys factor is 113. That makes the band 0.12 eV wide at half its height in the cold, and 0.39 eV at 300 K. The two states' parabolas cross 0.04 eV up, which is the classical barrier to capture without light. Any error in HSE06's gap passes into these energies. This capture is at the level (−1/−2), 0.80 eV above the valence-band top and 0.54 eV below the conduction-band bottom. That isn't among the levels above, since the state at a charge of −2 misses being stable by 0.26 eV where it comes nearest. In that state, with one unpaired electron and 34% of the atoms' spin on three Se, it has 1 Se at 2.33 Å, where Sb had 6 Se at 2.64 to 3.20 Å (of which 5 Se are now 3.45 to 4.69 Å away), and lies 1.6 Å off the site, and one Se atom has moved 1.3 Å away from the defect's site. Stiff modes rule the phonons' mean energy, so the Huang–Rhys factor is a lower bound. By these energies so much of what the capture frees goes to phonons that it would hardly give light, so its peak and width are only for information. In our tests in GaN, this method's emission peaks were 0.15 to 0.9 eV too low.", "These numbers aren't settled, and are only for information. Counted from the valence-band top, the runs put the level (+1/0) at 0.22 eV.", "With the Fermi level less than 0.30 eV below the conduction-band bottom its energy is below zero, so it would form until it had pushed the Fermi level back.", "The charge 0 is stable by only 0.10 eV, which is within this method's error, so it may not be stable at all. Only the nearest neighbours are listed, so longer bonds may be left out."]}, "run_times": {"this_property": ["Our DFT code, r²SCAN single point, 2 runs (10 atoms): 13 s (36 k-points) and 20 s (140 k-points) on 4 vCPUs (AMD EPYC).", "Our DFT code, r²SCAN single point with band energies (10 atoms, 36 k-points, bands at 86 k-points): 12 s on 16 vCPUs (AMD EPYC).", "Our DFT code, r²SCAN single point with band energies, 2 runs (10 atoms, 36 k-points): 12 s (bands at 22 k-points) and 22 s (bands at 29 k-points) on 4 vCPUs (AMD EPYC).", "Our DFT code, HSE06 single point with band energies (10 atoms, 72 k-points, bands at 3 k-points): 4.0 min on 16 vCPUs (Intel Xeon).", "Our DFT code, r²SCAN single point with band energies (10 atoms, 72 k-points, bands at 4 k-points): 11 s on 4 vCPUs (Intel Xeon 6975P-C).", "Our DFT code, r²SCAN DFPT Γ-point phonons, permittivity and Born charges with their ground state (10 atoms, 96 k-points, further k-points of its own for the field's response): 68 s on 16 vCPUs (AMD EPYC).", "pydefect, finite-size charge corrections, 32 runs: 2 to 5 s each on 4 vCPUs, summing to 91 s.", "Its runs, timed or not, include those on the perfect crystal, and any on an element, but not those behind its hull of competing phases."]}}